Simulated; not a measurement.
{"formula": "Mg5Pd2Pt", "space_group": "Pbam", "property": "plasma frequency and Fermi velocity", "method": {"name": "r²SCAN", "program": "The DFT code and BoltzTraP2 26.3.1", "known_error": "In our tests on 28 metals, its plasma frequencies missed the measured ones by 13% in the median and were mostly too high, most of all in the magnets Fe and FeSn, at 1.7 and 2.6 times the measured."}, "notes": ["BoltzTraP2 interpolated the bands from 6273 irreducible k-points. The sums over the Fermi surface are at 300 K, without spin–orbit coupling. The plasma frequency is Drude's, unscreened. All electrons are taken to have one mean free path λ, which isn't calculated. Correlations that make electrons heavier are left out."], "values": {"plasma_frequency_eV": 5.23, "rms_fermi_velocity_1e5_m_per_s": 7.89, "resistivity_times_mean_free_path_1e-16_ohm_m2": 14.8, "lowest_plasma_frequency_eV": 5.04, "highest_plasma_frequency_eV": 5.56, "resistivity_times_mean_free_path_along_best_axis_1e-16_ohm_m2": 13.6, "resistivity_times_mean_free_path_along_worst_axis_1e-16_ohm_m2": 15.8}, "structure": {"cell": {"a": 5.61, "b": 10.991, "c": 4.388}, "sites": [["Mg", "2a", 0, 0, 0], ["Mg", "4g", 0.1093, 0.2663, 0], ["Mg", "4h", 0.1755, 0.6067, 0.5], ["Pd", "4h", 0.1653, 0.8615, 0.5], ["Pt", "2c", 0, 0.5, 0]], "relaxed_in": "r²SCAN", "starting_structure": "a calculated one from the Alexandria database"}, "ground_state": {"method": "r²SCAN", "program": "dft", "energy_above_hull_meV_per_atom": 48, "magnetic_order": "none"}, "notes_on_the_results": {"notes": ["The plasma frequency is 5.56 eV along c, 5.08 along b and 5.04 along a, with a root mean square of 5.23. On their own k-mesh, these sums have 0.28 states per eV and atom at the Fermi level.", "The resistivity times λ is 13.6 × 10⁻¹⁶ Ω m² along c, 15.2 along b and 15.8 along a, with a harmonic mean of 14.8."]}, "run_times": {"this_property": ["r²SCAN single point with band energies, 19 runs (16 atoms, 168 k-points): from 20 s (bands at 320 k-points) to 69 s (bands at 896 k-points) on 16 vCPUs, summing to 12 min.", "BoltzTraP2, band interpolation and Boltzmann transport, 5 runs (16 atoms): from 7 s (8 bands, 56 irreducible k-points) to 31 s (10 bands, 2,334 irreducible k-points) on 4 vCPUs (AMD EPYC), summing to 64 s.", "BoltzTraP2, band interpolation and Boltzmann transport (16 atoms, 10 bands, 6,273 irreducible k-points): 2.5 min on 32 vCPUs (AMD EPYC).", "Together these used 4.6 vCPU-hours."]}}